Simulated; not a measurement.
{"formula": "Tl2MnHf2Se6", "space_group": "C2/m", "property": "effective masses", "method": {"name": "r²SCAN+rVV10 without spin–orbit coupling or phonons, as the bare bands' conductivity masses, averaged over each edge's carriers at 300 K", "program": "The DFT code and BoltzTraP2 26.3.1", "known_error": "We have no test on magnets, whose masses depend strongly on the functional."}, "notes": ["A carrier's mass is the harmonic mean over directions.", "The distance to the next band is the least at one k-point, among the states within 0.1 eV of the edge.", "The masses are averaged over magnetic domains.", "Spin–orbit coupling on its heavy atoms can change the masses markedly.", "The moments are held in their order, which a real crystal may have lost at 300 K. Another order, even of nearly the same energy, can halve or double a heavy mass.", "The remaining notes are on the crystal's structure and ground state.", "Without a U, the gap in r²SCAN+rVV10 of a compound with moments on an open d shell can be several times too narrow.", "r²SCAN+rVV10 can choose the wrong magnetic order, or give one to a crystal that really has none."], "values": {"electron_mass_mₑ": 0.83, "electron_masses_by_direction_mₑ": {"along a": 0.39, "along b": 1.7, "normal to the ab plane": 2.3}, "electron_density_of_states_mass_mₑ": 2.9, "effective_density_of_conduction_states_at_300_K_per_cm3": 1.2e+20, "distance_to_the_next_conduction_band_of_its_spin_eV": 0.01, "hole_mass_mₑ": 0.66, "hole_masses_by_direction_mₑ": {"at 10° from [101]": 0.28, "at 20° from a": 1.5, "along b": 3.0}, "hole_density_of_states_mass_mₑ": 1.6, "effective_density_of_valence_states_at_300_K_per_cm3": 4.9e+19, "distance_to_the_next_valence_band_of_its_spin_eV": 0.13}, "structure": {"cell": {"a": 6.649, "b": 11.492, "c": 8.069, "beta": 105.68}, "sites": [["Tl", "4g", 0, 0.1652, 0], ["Mn", "2c", 0, 0, 0.5], ["Hf", "4h", 0, 0.3324, 0.5], ["Se", "4i", 0.2763, 0, 0.3048], ["Se", "8j", 0.2349, 0.1683, 0.6964]], "relaxed_in": "r²SCAN+rVV10", "starting_structure": "a calculated one from the Alexandria database"}, "ground_state": {"method": "r²SCAN+rVV10", "program": "dft", "energy_above_hull_meV_per_atom": 10, "magnetic_order": "antiferromagnetic"}, "notes_on_the_results": {"notes": ["The magnetic cell is twice as large as the crystal's primitive cell. That folds the bands, so the next band can be the same one, brought from another wavevector."]}, "run_times": {"this_property": ["r²SCAN+rVV10 single point with band energies, 7 runs (22 atoms, 90 k-points, spin-polarised): from 52 s (bands at 2 k-points) to 8.2 min (bands at 320 k-points) on 16 vCPUs (Intel Xeon), summing to 25 min.", "BoltzTraP2, band interpolation and Boltzmann transport (22 atoms, 20 bands, 590 irreducible k-points): 33 s on 4 vCPUs (Intel Xeon).", "Together these used 6.6 vCPU-hours."]}}